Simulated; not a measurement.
{"formula": "YRu2Zn20", "space_group": "Fd-3m", "property": "surface energy and work function", "of": {"face": "(1 1 1)", "terminations": ["3 Zn, with RuZn3 at 0.46 Å beneath it as cut", "Y, with 3 Zn at 0.67 Å beneath it as cut"]}, "method": {"name": "r²SCAN on a slab", "program": "dft", "known_error": "In our r²SCAN tests, work functions were 0.2 eV too low on average and up to 0.7 (37 faces of 16 crystals), and five elements' mean surface energies within 21% of measurement; compounds' are untested."}, "notes": ["The surface stress is rough: in our test on one face of a metal, it went from 0.8 to 1.9 N/m with the mesh and the thickness.", "The cut breaks 35.0 Zn–Zn (2.62 to 3.00 Å), 14.0 Y–Zn (3.04 to 3.11 Å) and 3.5 Ru–Zn (2.49 Å) bonds per nm², for the two new faces together.", "The slab's two sides differ, so its energy and stress are their means, and any pair of numbers is in the order of the terminations.", "The slab is bare and stoichiometric. A learned potential (PET-OMat) chose its cut and starting positions, from which r²SCAN relaxed it, with its middle held. A reconstruction may have been missed, and no other thickness was tried."], "structure": {"origin_choice": 2, "cell": {"a": 14.063}, "sites": [["Y", "8a", 0.125, 0.125, 0.125], ["Ru", "16d", 0.5, 0.5, 0.5], ["Zn", "16c", 0, 0, 0], ["Zn", "48f", 0.4882, 0.125, 0.125], ["Zn", "96g", 0.0592, 0.0592, 0.3253]], "relaxed_in": "r²SCAN", "starting_structure": "a calculated one from the Materials Project", "slab": {"atoms": 92, "thickness_A": 16.2, "surface_cell": {"a": 9.94, "b": 9.94, "gamma": 120.0}}}, "values": {"mean_surface_energy_J_per_m2": 1.37, "work_function_eV": [4.38, 3.25], "mean_tensile_surface_stress_averaged_over_directions_N_per_m": 1.0, "outer_atoms_move_out_from_slab_middle_A": [{"Zn": -0.12}, {"Y": -0.2}]}, "ground_state": {"method": "r²SCAN", "program": "dft", "energy_above_hull_meV_per_atom": 8, "magnetic_order": "none"}, "notes_on_the_results": {"notes": ["Another cut of this face gives 1.3 J/m², as the mean of its two sides."]}, "run_times": {"this_property": ["The learned potential PET-OMat, first guess at the structure, which DFT may not use (46 atoms): 10 s on 4 vCPUs (Intel Xeon).", "The learned potential PET-OMat, screening and relaxations of candidate slabs, 5 runs: from 9 s (at most 112 atoms) to 2.0 min (at most 162 atoms, 2 faces) on 16 vCPUs, summing to 6.9 min.", "r²SCAN relaxation in a fixed cell, 7 runs (cell with vacuum): from 68 s (92 atoms, 16 k-points, 5 steps) to 8.0 min (138 atoms, 12 k-points, 7 steps) on 16 vCPUs, summing to 27 min.", "r²SCAN single point, 10 runs: from 1.8 min (46 atoms, 288 k-points) to 7.7 min (138 atoms, 24 k-points, cell with vacuum) on 16 vCPUs, summing to 38 min.", "Together these used 19 vCPU-hours.", "These runs were for 7 cuts of its faces together."]}}